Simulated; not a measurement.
{"formula": "Rb2NaMg2H7", "space_group": "I4/mmm", "property": "band gap", "method": {"name": "HSE06, without phonons or spin–orbit coupling, but for the values that name the coupling", "program": "dft", "known_error": "In our tests on crystals other than halides to which it gave 4 to 6 eV, HSE06 missed 14 measured band gaps by 0.4 eV on average, nearly always too narrow, and 28 edges of absorption by as much, either way."}, "notes": ["HSE06's band edges were sought on its k-mesh, at points where the ground state's bands lie at or near their edges, and where its own levels pointed to a narrower gap. So a place that symmetry doesn't fix is usually taken from those bands, and is only rough.", "Coordinates of k are in the reciprocal axes of the conventional cell."], "values": {"band_gap_eV": 4.22, "gap_type": "indirect", "valence_top_at": "zone-boundary point k = (0, 0, 1)", "conduction_bottom_at": "near k = (0.26, 0.26, 0)", "least_direct_gap_eV": 4.36, "least_direct_gap_at": "zone-boundary point k = (0.5, 0, 0.5)", "band_gap_with_spin_orbit_eV": 4.22}, "structure": {"cell": {"a": 4.02, "c": 21.832}, "sites": [["Rb", "4e", 0, 0, 0.1811], ["Na", "2a", 0, 0, 0], ["Mg", "4e", 0, 0, 0.414], ["H", "2b", 0, 0, 0.5], ["H", "4e", 0, 0, 0.3226], ["H", "8g", 0, 0.5, 0.0849]], "relaxed_in": "r²SCAN", "starting_structure": "a calculated one from the Alexandria database"}, "ground_state": {"method": "r²SCAN", "program": "dft", "energy_above_hull_meV_per_atom": 29, "band_gap_eV": 3.75, "magnetic_order": "none"}, "notes_on_the_results": {"notes": ["Spin–orbit coupling doesn't change the gap in r²SCAN on this structure, and so is taken not to change HSE06's."]}, "run_times": {"this_property": ["HSE06 single point with band energies (12 atoms, 49 k-points, bands at 6 k-points): 6 s on 16 vCPUs (AMD EPYC).", "r²SCAN+SOC single point with band energies (12 atoms, 64 k-points, with a search for the band edges over many further k-points): 5 s on 16 vCPUs (AMD EPYC).", "Together these used 2.9 vCPU-minutes.", "Of these, the runs added for a study of the band edges with spin–orbit coupling (methods run: r²SCAN+SOC) used 80 vCPU-seconds.", "A calculation may also rest on runs that weren't added for it."]}}